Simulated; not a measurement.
{"formula": "La8P3Te4S", "space_group": "R-3m", "property": "relaxed structure and formation energy", "method": {"name": "r²SCAN+rVV10", "program": "dft"}, "notes": ["A learned potential took the relaxation's first steps, and DFT finished it. No distortion of lower symmetry was looked for, except any that an order of spins or orbitals brings, so the crystal may be unstable against one.", "The values with spin–orbit coupling rest on a further run, with no atom moved. All the others leave it out.", "The hull is built from a list of measured and predicted phases of these elements, in the same method. Most of those were relaxed by a learned potential and then loosely by DFT, which in a few left the potential's cell as it was.", "The states at the Fermi level are averaged over about 0.1 eV.", "A label such as La1 counts that element's sites, in the structure's order.", "The formation energy is relative to double hcp La, black P (measured enthalpies usually start from red P or else from white P, which lies higher), trigonal Te and orthorhombic S₈.", "Our list of phases has no other structure of this formula, so none was compared."], "structure": {"cell": {"a": 8.678, "c": 22.234}, "sites": [["La", "6c", 0, 0, 0.2387], ["La", "18h", 0.1653, 0.8347, 0.0948], ["P", "9d", 0.5, 0, 0.5], ["Te", "3a", 0, 0, 0], ["Te", "9e", 0.5, 0, 0], ["S", "3b", 0, 0, 0.5]], "relaxed_in": "r²SCAN+rVV10", "before_relaxation": {"source": "a calculated one from the Alexandria database", "space_group": "R-3m", "cell": {"a": 8.686, "c": 22.326}, "sites": [["La", "6c", 0, 0, 0.2384], ["La", "18h", 0.1654, 0.8346, 0.0951], ["P", "9d", 0.5, 0, 0.5], ["Te", "3a", 0, 0, 0], ["Te", "9e", 0.5, 0, 0], ["S", "3b", 0, 0, 0.5]]}}, "values": {"formation_energy_eV_per_atom": -1.978, "energy_above_hull_meV_per_atom": 0, "cohesive_energy_eV_per_atom": 5.58, "band_gap_eV": 0.0, "states_at_fermi_level_per_eV_per_atom": 0.39, "unenhanced_sommerfeld_coefficient_mJ_per_K2_per_mol_of_atoms": 0.93, "density_g_per_cm3": 6.0, "volume_Å3_per_atom": 30.21, "magnetic_order": "none", "formation_energy_with_spin_orbit_eV_per_atom": -1.976, "band_gap_with_spin_orbit_eV": 0.0, "states_at_fermi_level_with_spin_orbit_per_eV_per_atom": 0.39, "dimensions_of_bonding": 3, "is_polar": false, "nearest_neighbours_Å": {"La–P": 2.96, "La–S": 2.99, "La–Te": 3.26}, "neighbours": {"La1": "3 P at 2.97 Å and 3 Te at 3.27 Å [LaP₃Te₃ octahedron, angles 83 to 94°]", "La2": "2 P at 2.96 Å, 1 S at 2.99 Å and 3 Te (1 at 3.26 and 2 at 3.28 Å) [LaP₂STe₃ octahedron, angles 83 to 94°]", "P": "6 La (4 at 2.96 and 2 at 2.97 Å)", "Te1": "6 La at 3.26 Å", "Te2": "6 La (2 at 3.27 and 4 at 3.28 Å)", "S": "6 La at 2.99 Å"}, "lowest_mixture_of_other_formulas": [{"formula": "La2PTe", "space_group": "R-3m", "share_of_atoms": 0.688, "formation_energy_eV_per_atom": -1.913, "structure_is_from": "Alexandria"}, {"formula": "La6PTe5", "space_group": "C2/m", "share_of_atoms": 0.188, "formation_energy_eV_per_atom": -1.871, "structure_is_from": "Alexandria"}, {"formula": "LaS", "space_group": "Fm-3m", "share_of_atoms": 0.125, "formation_energy_eV_per_atom": -2.466, "structure_is_from": "the Materials Project"}], "energy_above_that_mixture_meV_per_atom": -4}, "notes_on_the_results": {"notes": ["Through its 3 P and 3 Te, La1 shares edges with 12 La, and corners with 6 La (La–P/Te–La 180°). Through its 2 P, 3 Te and 1 S, La2 shares edges with 12 La, and corners with 6 La (La–P/S/Te–La 180°).", "The relaxed crystal is itself among the listed phases, one from Alexandria.", "No lower state came from starting with parallel or opposed spins."], "on_the_method": {"known_error": "On compounds with a large volume per atom in our tests, it missed measured formation enthalpies by 0.06 eV per atom and volumes by 1.7% on average. Its competing phases and elements may have used any of our builds. Put on one zero, their energies agreed within 0.13 meV per atom in nine of ten, but about one magnetic run in fifty ended in another state."}}, "run_times": {"relaxation_and_ground_state": ["The learned potential PET-MAD, first guess at the structure, which DFT may not use (16 atoms): 8 s on 4 vCPUs (AMD EPYC).", "r²SCAN+rVV10 single point, 2 runs (16 atoms): 15 s (4×4×4 k-mesh, light settings) and 35 s (25 k-points, spin-polarised) on 4 vCPUs (AMD EPYC).", "r²SCAN+rVV10 single point, 9 runs: from 11 s to 28 s (both of those: 16 atoms, 4×4×4 k-mesh, spin-polarised, light settings) on 16 vCPUs (AMD EPYC), summing to 2.5 min.", "r²SCAN+rVV10 relaxation (16 atoms, 108 k-points, 5 steps): 11 s on 16 vCPUs (AMD EPYC).", "r²SCAN+rVV10 single point with band energies (16 atoms, 98 k-points, bands at 60 k-points): 20 s on 16 vCPUs (AMD EPYC).", "r²SCAN+rVV10 single point with density of states (16 atoms, 50 k-points, 400-point k-mesh for the density of states): 15 s on 16 vCPUs (AMD EPYC).", "r²SCAN+rVV10+SOC single point with density of states (16 atoms, 50 k-points, 400-point k-mesh for the density of states): 44 s on 16 vCPUs (AMD EPYC).", "Together these used 67 vCPU-minutes."]}}